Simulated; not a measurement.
{"formula": "Pb4La2O7", "space_group": "P-1", "property": "Bader charges", "method": {"name": "r²SCAN+rVV10, with Bader's analysis of the density", "program": "our DFT code", "known_error": "In our tests on over 100 crystals, our DFT code's and VASP's mean charges of an element differed by 0.01 e in the median, and by about 0.3 e at most, in perchlorates, where our DFT code's match a calculation with all the electrons."}, "notes": ["Sites are numbered by element in the order of the structure's list, and are given only where an element's atoms differ by 0.05 e or more.", "A Bader charge is not an oxidation state: in a salt it's usually smaller, and in an alloy it also counts how the atoms share the space.", "Our own script averages the atoms' charges, and gives any maximum of the density on a bond between two like atoms of a non-metal or metalloid to those atoms.", "The values leave out spin–orbit coupling.", "The remaining notes are on the crystal's structure and ground state.", "The gap in r²SCAN+rVV10 is typically 20 to 30% too narrow, by our tests."], "structure": {"cell": {"a": 7.681, "b": 7.69, "c": 10.159, "alpha": 72.51, "beta": 84.32, "gamma": 62.06}, "sites": [["Pb", "2i", 0.1349, 0.0562, 0.1614], ["Pb", "2i", 0.1709, 0.5573, 0.1882], ["Pb", "2i", 0.3155, 0.3972, 0.846], ["Pb", "2i", 0.351, 0.9262, 0.8129], ["La", "2i", 0.0016, 0.2623, 0.4675], ["La", "2i", 0.4898, 0.7623, 0.4658], ["O", "2i", 0.0372, 0.3507, 0.2051], ["O", "2i", 0.1334, 0.9408, 0.3862], ["O", "2i", 0.1436, 0.2431, 0.8048], ["O", "2i", 0.1873, 0.463, 0.4138], ["O", "2i", 0.3336, 0.0221, 0.5878], ["O", "2i", 0.3522, 0.5415, 0.6286], ["O", "2i", 0.454, 0.9278, 0.2037]], "relaxed_in": "r²SCAN+rVV10", "starting_structure": "a measured one from the Crystallography Open Database"}, "values": {"mean_charges_e": {"Pb": 1.19, "La": 2.16, "O": -1.3}, "charges_of_unlike_sites_e": {"O1": -1.26, "O2": -1.33, "O3": -1.23, "O4": -1.33, "O5": -1.33, "O6": -1.33, "O7": -1.26}, "mean_basin_volumes_Å3": {"Pb": 27.4, "La": 18.6, "O": 15.1}}, "ground_state": {"method": "r²SCAN+rVV10", "program": "our DFT code", "energy_above_hull_meV_per_atom": 0, "magnetic_order": "none"}, "run_times": {"this_property": ["Our DFT code, r²SCAN+rVV10 single point with Bader charges (26 atoms, 90 k-points): 37 s on 16 vCPUs (AMD EPYC)."]}}